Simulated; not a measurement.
{"formula": "La2Ni4BiAs3", "space_group": "P-4m2", "property": "plasma frequency and Fermi velocity", "method": {"name": "r²SCAN", "program": "The DFT code and BoltzTraP2 26.3.1", "known_error": "In our tests on 28 metals, its plasma frequencies missed the measured ones by 13% in the median and were mostly too high, most of all in the magnets Fe and FeSn, at 1.7 and 2.6 times the measured."}, "notes": ["BoltzTraP2 interpolated the bands from 1771 irreducible k-points. The sums over the Fermi surface are at 300 K, without spin–orbit coupling. The plasma frequency is Drude's, unscreened. All electrons are taken to have one mean free path λ, which isn't calculated. Correlations that make electrons heavier are left out."], "structure": {"cell": {"a": 4.326, "c": 9.759}, "sites": [["La", "2g", 0, 0.5, 0.2276], ["Ni", "1a", 0, 0, 0], ["Ni", "1b", 0.5, 0.5, 0], ["Ni", "2g", 0, 0.5, 0.6372], ["Bi", "1c", 0.5, 0.5, 0.5], ["As", "1d", 0, 0, 0.5], ["As", "2g", 0, 0.5, 0.8788]], "relaxed_in": "r²SCAN", "starting_structure": "a calculated one from the Alexandria database"}, "values": {"plasma_frequency_eV": 3.29, "rms_fermi_velocity_1e5_m_per_s": 4.15, "resistivity_times_mean_free_path_1e-16_ohm_m2": 20.5, "lowest_plasma_frequency_eV": 2.64, "highest_plasma_frequency_eV": 3.57, "resistivity_times_mean_free_path_along_best_axis_1e-16_ohm_m2": 16.8, "resistivity_times_mean_free_path_along_worst_axis_1e-16_ohm_m2": 36.5}, "ground_state": {"method": "r²SCAN", "program": "dft", "energy_above_hull_meV_per_atom": 87, "magnetic_order": "none"}, "notes_on_the_results": {"notes": ["The plasma frequency is 3.57 eV in the ab plane and 2.64 along c, with a root mean square of 3.29. On their own k-mesh, these sums have 0.44 states per eV and atom at the Fermi level.", "The resistivity times λ is 16.8 × 10⁻¹⁶ Ω m² in the ab plane and 36.5 along c, with a harmonic mean of 20.5."]}, "run_times": {"this_property": ["r²SCAN single point with band energies (10 atoms, 256 k-points, bands at 50 k-points): 29 s on 4 vCPUs (AMD EPYC).", "r²SCAN single point with band energies, 9 runs (10 atoms, 256 k-points): from 15 s (bands at 126 k-points) to 44 s (bands at 885 k-points) on 16 vCPUs (AMD EPYC), summing to 4.8 min.", "BoltzTraP2, band interpolation and Boltzmann transport, 5 runs (10 atoms, 7 bands): from 4 s (50 irreducible k-points) to 25 s (1,771 irreducible k-points) on 4 vCPUs, summing to 43 s.", "Together these used 82 vCPU-minutes."]}}